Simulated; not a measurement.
{"formula": "Zr4GaAlC2", "space_group": "P-6m2", "property": "electric field gradients and quadrupole couplings", "method": {"name": "r²SCAN", "program": "dft", "known_error": "In our tests on 74 crystals, 83 quadrupole couplings of various elements lay typically 10% from the measured ones, and within 25% four times in five, though small ones can be far off."}, "notes": ["The gradients are for atoms at rest. Vzz is the tensor's principal value of largest size. A coupling is the size of eQVzz/h, for the isotope's tabulated quadrupole moment Q (Stone, IAEA, INDC(NDS)-0833, 2021). A site's number counts its element's sites in the structure's order.", "At Zr1, Zr2, Ga and C, a coarser mesh of k-points may change the gradient by up to a quarter, or by 0.04 × 10²¹ V/m² where it is small."], "values": {"sites": {"Zr1": {"Vzz_1e21_V_per_m2": 3.72, "asymmetry": 0.0, "isotope": "91Zr", "quadrupole_coupling_size_MHz": 15.8, "highest_NQR_line_MHz": 4.75}, "Zr2": {"Vzz_1e21_V_per_m2": 3.25, "asymmetry": 0.0, "isotope": "91Zr", "quadrupole_coupling_size_MHz": 13.8, "highest_NQR_line_MHz": 4.15}, "Ga": {"Vzz_1e21_V_per_m2": -17.5, "asymmetry": 0.0, "isotope": "69Ga", "quadrupole_coupling_size_MHz": 72.5, "highest_NQR_line_MHz": 36.2}, "Al": {"Vzz_1e21_V_per_m2": -5.37, "asymmetry": 0.0, "Vzz_axis": "along c", "isotope": "27Al", "quadrupole_coupling_size_MHz": 19.0, "highest_NQR_line_MHz": 5.71}, "C": {"Vzz_1e21_V_per_m2": 0.23, "asymmetry": 0.0}}}, "structure": {"cell": {"a": 3.325, "c": 14.366}, "sites": [["Zr", "2g", 0, 0, 0.335], ["Zr", "2h", "1/3", "2/3", 0.1589], ["Ga", "1a", 0, 0, 0], ["Al", "1d", "1/3", "2/3", 0.5], ["C", "2i", "2/3", "1/3", 0.2464]], "relaxed_in": "r²SCAN", "starting_structure": "a calculated one from the Open Quantum Materials Database"}, "ground_state": {"method": "r²SCAN", "program": "dft", "energy_above_hull_meV_per_atom": 52, "magnetic_order": "none"}, "notes_on_the_results": {"notes": ["By Löwdin's projections, Al's p orbital along the axis of Vzz holds 1.06 electrons, and the two across it 0.65 each on average. These counts move charge from anions to cations, so they compare only between sites with like neighbours, and to about 0.03 electron. In our tests such counts followed large changes of a gradient, but not always those of about 10%."]}, "run_times": {"this_property": ["r²SCAN single point with electric field gradients (8 atoms, 3,750 k-points): 10 s on 16 vCPUs (AMD EPYC).", "r²SCAN single point with electric field gradients (8 atoms, 1,805 k-points): 20 s on 4 vCPUs (AMD EPYC).", "r²SCAN single point (8 atoms, 900 k-points): 20 s on 4 vCPUs (AMD EPYC).", "Together these used 5.3 vCPU-minutes."]}}